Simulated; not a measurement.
{"formula": "Mg2Au3Zn2", "space_group": "Cmmm", "property": "Mössbauer parameters", "of": {"nucleus": "197Au"}, "method": {"name": "r²SCAN", "program": "dft", "known_error": "Those of linear gold(I) were 11 to 38% too small, and those of square-planar gold(III) up to 1.9 mm/s off, most of all where the measured one is near zero."}, "notes": ["Spin–orbit coupling is left out, which can move the gradients at and beside Au. In our tests it moved some heavy elements' by next to nothing, and Bi's in Bi₂Se₃ by over half.", "The line was fitted to shifts from −1.47 to +2.45 mm/s, so one outside that range may be further off."], "structure": {"cell": {"a": 3.043, "b": 23.452, "c": 3.366}, "sites": [["Mg", "4i", 0, 0.0719, 0], ["Au", "2c", 0.5, 0, 0.5], ["Au", "4j", 0, 0.3561, 0.5], ["Zn", "4i", 0, 0.2063, 0]], "relaxed_in": "r²SCAN", "starting_structure": "a calculated one from the Alexandria database"}, "values": {"sites": {"Au1": {"isomer_shift_mm_per_s": null, "quadrupole_splitting_mm_per_s": -0.84, "Vzz_1e21_V_per_m2": -7.89, "asymmetry": 0.18, "Vzz_axis": "along a (towards a neighbouring Au)"}, "Au2": {"isomer_shift_mm_per_s": null, "quadrupole_splitting_mm_per_s": -1.34, "Vzz_1e21_V_per_m2": -12.6, "asymmetry": 0.1, "Vzz_axis": "along a"}}}, "ground_state": {"method": "r²SCAN", "program": "dft", "energy_above_hull_meV_per_atom": 55, "magnetic_order": "none"}, "notes_on_the_results": {"notes": ["The parameters are for atoms at rest. Velocities are for the γ ray of 77.3 keV. The splitting has the sign of eQVzz, for the ground level's tabulated quadrupole moment Q of +547 mb (Stone, IAEA, INDC(NDS)-0833, 2021). A site's number counts its element's sites in the structure's order.", "At Au1 the isomer shift comes out as +4.31 mm/s.", "At Au2 the isomer shift comes out as +3.52 mm/s.", "By Löwdin's projections in the DFT code, Au1's d orbitals hold 9.83 electrons, and dxy + dx²−y² − (dxz + dyz)/2 − dz² is +0.01, with z along the axis of Vzz; Au2's d orbitals hold 9.81 electrons, and dxy + dx²−y² − (dxz + dyz)/2 − dz² is +0.02, with z along the axis of Vzz. These counts move charge from anions to cations, so they compare only between sites with like neighbours, and to about 0.03 electron. A positive imbalance makes Vzz more positive, but uneven p orbitals, which aren't counted, often outweigh it.", "The isomer shift is against a source in Pt, from the density at the nucleus by a straight line that is fitted to the measured shifts of 12 sites. It misses those by nearly a fifth of their range, so the shift isn't given as a value."]}, "run_times": {"this_property": ["r²SCAN single point with electric field gradients (7 atoms, 3,600 k-points): 2.4 min on 4 vCPUs (Intel Xeon).", "r²SCAN single point with electric field gradients on a coarser k-mesh as a check (7 atoms, 2,375 k-points): 1.7 min on 4 vCPUs (Intel Xeon).", "r²SCAN single point (7 atoms, 960 k-points): 37 s on 4 vCPUs (AMD EPYC).", "Together these used 19 vCPU-minutes."]}}